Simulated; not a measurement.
{"formula": "K4CdP2", "space_group": "R-3m", "property": "relaxed structure and formation energy", "method": {"name": "r²SCAN+rVV10", "program": "dft", "known_error": "On compounds with a large volume per atom in our tests, it missed measured formation enthalpies by 0.06 eV per atom and volumes by 1.7% on average. Its competing phases and elements may have used one too. Put on one zero, their energies agreed within 0.13 meV per atom in nine of ten, but about one magnetic run in fifty ended in another state."}, "notes": ["A learned potential took the relaxation's first steps, and DFT finished it. No distortion of lower symmetry was looked for, except any that an order of spins or orbitals brings, so the crystal may be unstable against one.", "The hull is built from a list of measured and predicted phases of these elements, in the same method. Most of those were relaxed by a learned potential and then loosely by DFT, which in a few left the potential's cell as it was.", "A label such as K1 counts that element's sites, in the structure's order.", "Our list of phases has no other structure of this formula, so none was compared.", "The gap in r²SCAN+rVV10 is typically 20 to 30% too narrow, by our tests."], "values": {"formation_energy_eV_per_atom": -0.458, "energy_above_hull_meV_per_atom": 0, "cohesive_energy_eV_per_atom": 2.19, "band_gap_eV": 1.14, "gap_is_direct": false, "least_direct_gap_eV": 1.24, "density_g_per_cm3": 2.22, "volume_Å3_per_atom": 35.35, "magnetic_order": "none", "dimensions_of_bonding": 3, "is_polar": false, "nearest_neighbours_Å": {"Cd–P": 2.39, "K–P": 3.21}, "neighbours": {"K1": "4 P (1 at 3.21 and 3 at 3.40 Å) [KP₄ tetrahedron]", "K2": "3 P at 3.35 Å [KP₃, with angles of 115°]", "Cd": "2 P at 2.39 Å (180° apart)", "P": "1 Cd at 2.39 Å and 7 K (1 at 3.21, 3 at 3.35 and 3 at 3.40 Å) [PCdK₇ cube]"}, "shortest_distances_of_other_pairs_Å": {"K–Cd": 3.63, "K–K": 3.71}, "lowest_mixture_of_other_formulas": [{"formula": "K3P", "space_group": "P6_3/mmc", "share_of_atoms": 0.571, "formation_energy_eV_per_atom": -0.36, "structure_is_from": "the Materials Project"}, {"formula": "KCdP", "space_group": "P4/nmm", "share_of_atoms": 0.429, "formation_energy_eV_per_atom": -0.481, "structure_is_by_analogy": true}], "energy_above_that_mixture_meV_per_atom": -46}, "structure": {"cell": {"a": 5.64, "c": 26.948}, "sites": [["K", "6c", 0, 0, 0.2079], ["K", "6c", 0, 0, 0.3925], ["Cd", "3a", 0, 0, 0], ["P", "6c", 0, 0, 0.0887]], "relaxed_in": "r²SCAN+rVV10", "before_relaxation": {"source": "a calculated one from the Materials Project", "space_group": "R-3m", "cell": {"a": 5.684, "c": 27.096}, "sites": [["K", "6c", 0, 0, 0.2079], ["K", "6c", 0, 0, 0.3927], ["Cd", "3a", 0, 0, 0], ["P", "6c", 0, 0, 0.0885]]}}, "measured": ["The measured highest infrared-active phonon that isn't an LO mode is 355 cm⁻¹, the highest infrared-active mode, by far-infrared spectroscopy, on a powder pressed in polyethylene (Eisenmann and Somer, Zeitschrift für Naturforschung B, 1989)."], "notes_on_the_results": {"notes": ["The formation energy is relative to bcc K, hcp Cd and black P (measured enthalpies start from red P or else from white P, which lies higher).", "The relaxed crystal is itself among the listed phases, one from the Materials Project, and the Materials Project or the COD lists a sample in its space group.", "No moments survive from a start with parallel spins.", "The band gap is indirect, from the zone-boundary point k = (0, 0.5, 1) to Γ. The least direct gap lies at Γ. Here k is in the reciprocal axes of the conventional cell."]}, "run_times": {"relaxation_and_ground_state": ["r²SCAN+rVV10 single point (7 atoms, 32 k-points, spin-polarised): 8 s on 4 vCPUs (AMD EPYC).", "r²SCAN+rVV10 relaxation (7 atoms, 32 k-points, 5 steps): 8 s on 4 vCPUs (AMD EPYC).", "r²SCAN+rVV10 relaxation (7 atoms, 196 k-points, 3 steps): 6 s on 16 vCPUs (AMD EPYC).", "r²SCAN+rVV10 single point with band energies, 2 runs (7 atoms, 32 k-points): 8 s (bands at 21 k-points) and 10 s (bands at 47 k-points) on 4 vCPUs (AMD EPYC).", "Together these used 3.9 vCPU-minutes."]}}